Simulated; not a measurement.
{"formula": "Y5Ir4Zn", "space_group": "P4/mmm", "property": "plasma frequency and Fermi velocity", "method": {"name": "r²SCAN", "program": "The DFT code and BoltzTraP2 26.3.1", "known_error": "In our tests on 28 metals, its plasma frequencies missed the measured ones by 13% in the median and were mostly too high, most of all in the magnets Fe and FeSn, at 1.7 and 2.6 times the measured."}, "notes": ["BoltzTraP2 interpolated the bands from 675 irreducible k-points. The sums over the Fermi surface are at 300 K, without spin–orbit coupling. The plasma frequency is Drude's, unscreened. All electrons are taken to have one mean free path λ, which isn't calculated. Correlations that make electrons heavier are left out.", "These are the figures of the magnetic order that is given, and can change much with that order."], "caution": "The crystal's structure or ground state is in some doubt; see the notes after the results.", "values": {"plasma_frequency_eV": 3.61, "rms_fermi_velocity_1e5_m_per_s": 5.48, "resistivity_times_mean_free_path_1e-16_ohm_m2": 23.4, "lowest_plasma_frequency_eV": 2.94, "highest_plasma_frequency_eV": 3.9, "resistivity_times_mean_free_path_along_best_axis_1e-16_ohm_m2": 19.7, "resistivity_times_mean_free_path_along_worst_axis_1e-16_ohm_m2": 37.2}, "structure": {"cell": {"a": 3.437, "c": 17.317}, "sites": [["Y", "1a", 0, 0, 0], ["Y", "2g", 0, 0, 0.1959], ["Y", "2g", 0, 0, 0.3913], ["Ir", "2h", 0.5, 0.5, 0.0987], ["Ir", "2h", 0.5, 0.5, 0.2968], ["Zn", "1d", 0.5, 0.5, 0.5]], "relaxed_in": "r²SCAN", "starting_structure": "a calculated one from the Alexandria database"}, "ground_state": {"method": "r²SCAN", "program": "dft", "energy_above_hull_meV_per_atom": 54, "magnetic_order": "antiferromagnetic", "kind_of_order_is_decided_in_this_method": false}, "notes_on_the_results": {"notes": ["The plasma frequency is 3.90 eV in the ab plane and 2.94 along c, with a root mean square of 3.61. On their own k-mesh, these sums have 0.34 states per eV and atom at the Fermi level.", "The resistivity times λ is 19.7 × 10⁻¹⁶ Ω m² in the ab plane and 37.2 along c, with a harmonic mean of 23.4.", "The remaining notes are on the crystal's structure and ground state.", "The magnetic order is undecided, since the lowest states are too close to rank with confidence. DFT often gives a metal weak moments that the real one lacks, so this one's may not be real."]}, "run_times": {"this_property": ["r²SCAN single point with band energies, 8 runs (10 atoms, 400 k-points, spin-polarised): from 27 s (bands at 56 k-points) to 68 s (bands at 320 k-points) on 16 vCPUs (AMD EPYC), summing to 6.7 min.", "BoltzTraP2, band interpolation and Boltzmann transport, 4 runs (10 atoms, 20 bands): from 17 s (56 irreducible k-points) to 29 s (675 irreducible k-points) on 4 vCPUs (AMD EPYC), summing to 84 s.", "Together these used 1.9 vCPU-hours."]}}